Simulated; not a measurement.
{"formula": "V6FeGe", "space_group": "Pm-3", "property": "relaxed structure and formation energy", "method": {"name": "r²SCAN", "program": "dft", "known_error": "On magnetic metals in our tests, it missed measured formation enthalpies by 0.08 eV per atom and volumes by 2% on average. Its competing phases and elements may have used one too. Put on one zero, their energies agreed within 0.13 meV per atom in nine of ten, but about one magnetic run in fifty ended in another state."}, "notes": ["A learned potential took the relaxation's first steps, and DFT finished it. No distortion of lower symmetry was looked for, except any that an order of spins or orbitals brings, so the crystal may be unstable against one.", "The hull is built from a list of measured and predicted phases of these elements, in the same method. Most of those were relaxed by a learned potential and then loosely by DFT, which in a few left the potential's cell as it was.", "In our tests the cohesive energies of 22 transition metals missed by 0.4 eV per atom on average, and a compound carries its elements' errors in proportion.", "The states at the Fermi level are averaged over about 0.1 eV.", "The formation energy is relative to bcc V, ferromagnetic bcc Fe and diamond Ge.", "Our list of phases has no other structure of this formula, so none was compared.", "r²SCAN puts the magnetic metals Cr, Fe and Co too low in energy beside many of their compounds, so one that has been made can seem unstable, most of all where that element is among its competing phases. In our tests, the formation energies of CoSb, Co₂P, Zr₂Co, HfCo₂, FeGe, FeSi and Cr₃Si lay about 0.1 to 0.2 eV per atom above measured ones, but those of Pt's alloys with Cr or Fe (CrPt₃, FePt, FePt₃ and Fe₃Pt) lay about as far below.", "r²SCAN can give a metal moments that are too large, or that the real one lacks, and can choose the wrong order."], "structure": {"cell": {"a": 4.692}, "sites": [["V", "6f", 0.2427, 0, 0.5], ["Fe", "1a", 0, 0, 0], ["Ge", "1b", 0.5, 0.5, 0.5]], "relaxed_in": "r²SCAN", "before_relaxation": {"source": "a calculated one from the Alexandria database", "space_group": "Pm-3", "cell": {"a": 4.7}, "sites": [["V", "6f", 0.2428, 0, 0.5], ["Fe", "1a", 0, 0, 0], ["Ge", "1b", 0.5, 0.5, 0.5]]}}, "values": {"formation_energy_eV_per_atom": -0.212, "energy_above_hull_meV_per_atom": 23, "cohesive_energy_eV_per_atom": 4.78, "band_gap_eV": 0.0, "states_at_fermi_level_per_eV_per_atom": 1.0, "unenhanced_sommerfeld_coefficient_mJ_per_K2_per_mol_of_atoms": 2.35, "density_g_per_cm3": 6.98, "volume_Å3_per_atom": 12.92, "magnetic_order": "antiferromagnetic", "kind_of_order_is_decided_in_this_method": true, "net_moment_μB_per_formula_unit": 0.0, "dimensions_of_bonding": 3, "is_polar": false, "nearest_neighbours_Å": {"V–V": 2.28, "V–Fe": 2.61, "V–Ge": 2.64}, "neighbours": {"V": "10 V (1 at 2.28, 1 at 2.41 and 8 at 2.87 Å), 2 Fe at 2.61 Å and 2 Ge at 2.64 Å", "Fe": "12 V at 2.61 Å [distorted icosahedron]", "Ge": "12 V at 2.64 Å [icosahedron]"}, "lowest_mixture_of_other_formulas": [{"formula": "V3Fe", "space_group": "P4/mmm", "share_of_atoms": 0.5, "formation_energy_eV_per_atom": -0.085, "structure_is_by_analogy": true}, {"formula": "V3Ge", "space_group": "Pm-3n", "share_of_atoms": 0.5, "formation_energy_eV_per_atom": -0.384, "structure_is_from": "the Materials Project"}], "energy_above_that_mixture_meV_per_atom": 23}, "notes_on_the_results": {"notes": ["The relaxed crystal is itself among the listed phases, one from Alexandria."]}, "run_times": {"relaxation_and_ground_state": ["The learned potential PET-OMat, first guess at the structure, which DFT may not use (8 atoms): 10 s on 4 vCPUs (AMD EPYC).", "r²SCAN single point, 12 runs (8 atoms): from 9 s (432 k-points, light settings) to 38 s (432 k-points, spin-polarised, light settings) on 4 vCPUs (AMD EPYC), summing to 4.2 min.", "r²SCAN single point, 8 runs (spin-polarised): from 10 s (16 atoms, 6×6×6 k-mesh, light settings) to 36 s (16 atoms, 432 k-points) on 16 vCPUs (AMD EPYC), summing to 2.3 min.", "r²SCAN relaxation, 2 runs (spin-polarised, 5 steps): 9 s (8 atoms, 432 k-points) and 30 s (16 atoms, 180 k-points) on 16 vCPUs (AMD EPYC).", "r²SCAN single point, 2 runs (8 atoms, 432 k-points, spin-polarised, light settings): 37 s to 4.5 min each on 4 vCPUs (AMD EPYC).", "r²SCAN single point (16 atoms, 216 k-points, spin-polarised, light settings): 57 s on 16 vCPUs (AMD EPYC).", "r²SCAN single point with band energies (16 atoms, 432 k-points, bands at 61 k-points, spin-polarised): 22 s on 16 vCPUs (AMD EPYC).", "Together these used 1.8 vCPU-hours."]}}